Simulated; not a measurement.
{"formula": "BaCa2Sb2", "space_group": "P-3m1", "property": "phonon spectrum", "method": {"name": "harmonic phonons by finite displacements in r²SCAN+rVV10", "program": "The DFT code for the forces and phonopy 4.13 for the interpolation, with our own scripts for the force constants and sums", "known_error": "In our tests of r²SCAN on insulators without moments, the highest optical frequency at Γ, without any longitudinal shift, was typically 1.3% from the measured one (91 crystals) and the entropy at 298 K 1.2% (62), with nine in ten within about 6 and 4%, but one soft polar mode was 30% too low."}, "notes": ["The force constants are from frozen waves at 8 distinct wavevectors, on a superlattice that is at least 16 Å across.", "The LO–TO splitting is from Born charges and ε∞ found by perturbation theory with r²SCAN.", "The optical frequencies at Γ are without the shift of the longitudinal modes.", "The sums over the modes are given whether or not the crystal survives to each temperature, and leave out anharmonicity and thermal expansion.", "An instability between the calculated wavevectors could be missed, as could a weak one to a uniform strain.", "The Debye temperature is that of a Debye spectrum with the same mean frequency, and can lie far from the usual one, which rests on the sound waves.", "The dispersion's lines are in the reciprocal axes of the conventional cell, and run from Γ up to the wave that doubles the primitive cell. A point with * is interpolated, which is least sure for the lowest branches, and can make a real mode imaginary. At ζ = 0 the longitudinal modes have their shift for that direction.", "The values leave out spin–orbit coupling.", "The remaining notes are on the crystal's structure and ground state.", "The gap in r²SCAN+rVV10 is typically 20 to 30% too narrow, by our tests."], "values": {"has_imaginary_modes": false, "highest_frequency_cm-1": 214, "optical_frequencies_at_gamma_cm-1": [74, 74, 77, 77, 98, 106, 169, 169, 176, 176, 189, 189], "highest_longitudinal_frequency_at_gamma_cm-1": 206, "frequencies_at_zone_boundary_cm-1": {"A": [44, 44, 50, 50, 59, 72, 84, 84, 123, 171, 176, 176, 188, 188, 194], "L": [50, 52, 68, 72, 80, 82, 90, 107, 113, 142, 150, 170, 190, 200, 214], "M": [55, 64, 67, 76, 77, 83, 89, 108, 108, 148, 150, 170, 191, 199, 205]}, "dispersion_cm-1": {"(ζ, 0, 0)": {"ζ = 0": [0, 0, 0, 74, 74, 77, 88, 98, 106, 169, 169, 175, 189, 189, 206], "ζ = 1/8*": [19, 23, 35, 75, 77, 78, 87, 96, 106, 163, 166, 175, 189, 192, 206], "ζ = 1/4*": [35, 44, 63, 74, 79, 82, 85, 95, 106, 156, 159, 173, 190, 196, 205], "ζ = 3/8*": [48, 60, 69, 74, 80, 82, 87, 103, 107, 150, 153, 171, 191, 198, 205], "ζ = 1/2": [55, 64, 67, 76, 77, 83, 89, 108, 108, 148, 150, 170, 191, 199, 205]}, "(ζ, ζ, 0)": {"ζ = 0": [0, 0, 0, 74, 74, 77, 88, 98, 106, 169, 169, 175, 189, 189, 206], "ζ = 1/6": [41, 50, 69, 75, 80, 83, 85, 95, 106, 154, 156, 172, 190, 198, 204], "ζ = 1/4*": [57, 65, 71, 73, 80, 87, 92, 102, 107, 148, 149, 170, 192, 199, 201], "ζ = 1/3": [64, 69, 69, 73, 83, 83, 99, 106, 106, 146, 146, 169, 193, 198, 198], "ζ = 1/2": [55, 64, 67, 76, 77, 83, 89, 108, 108, 148, 150, 170, 191, 199, 205]}, "(0, 0, ζ)": {"ζ = 0": [0, 0, 0, 74, 74, 77, 77, 106, 116, 169, 175, 175, 189, 189, 194], "ζ = 1/8*": [13, 13, 17, 70, 70, 80, 80, 102, 118, 169, 176, 176, 188, 188, 194], "ζ = 1/4*": [25, 25, 33, 64, 64, 82, 82, 92, 121, 170, 176, 176, 188, 188, 194], "ζ = 3/8*": [36, 36, 49, 57, 57, 81, 84, 84, 122, 171, 176, 176, 188, 188, 194], "ζ = 1/2": [44, 44, 50, 50, 59, 72, 84, 84, 123, 171, 176, 176, 188, 188, 194]}}, "density_of_states": {"bin_width_cm-1": 20, "percent_of_modes": [0, 2, 10, 17, 20, 11, 0, 11, 9, 11, 9]}, "mean_frequency_cm-1": 118, "mean_frequency_by_element_cm-1": {"Ba": 74, "Ca": 164, "Sb": 94}, "debye_temperature_of_the_mean_frequency_K": 226, "widest_gap_cm-1": 18, "branch_groups": [{"branches": 9, "range_cm-1": [0, 123], "kinetic_energy_percent": {"Sb": 58, "Ba": 32}}, {"branches": 6, "range_cm-1": [141, 214], "kinetic_energy_percent": {"Ca": 86, "Sb": 13}}], "zero_point_energy_meV_per_atom": 21.9, "vibrational_free_energy_meV_per_atom": {"50 K": 21, "100 K": 14, "200 K": -13, "298 K": -51, "600 K": -214, "1000 K": -489}, "vibrational_entropy_J_per_K_mol_atoms": {"50 K": 6.9, "100 K": 17.9, "200 K": 32.9, "298 K": 42.4, "600 K": 59.5, "1000 K": 72.2}, "isochoric_heat_capacity_J_per_K_mol_atoms": {"50 K": 11.7, "100 K": 19.4, "200 K": 23.3, "298 K": 24.2, "600 K": 24.7, "1000 K": 24.9}, "isochoric_specific_heat_at_298_K_J_per_g_K": 0.262, "mean_on_site_force_constant_N_per_m": {"Ba": 48, "Ca": 68, "Sb": 74}, "rms_displacement_along_one_axis_at_298_K_Å": {"Ba": 0.115, "Ca": 0.116, "Sb": 0.109}, "rms_displacement_along_one_axis_at_0_K_Å": {"Ba": 0.043, "Ca": 0.055, "Sb": 0.042}, "rms_displacement_by_axis_at_298_K_Å": {"Ba": {"c": 0.111, "perpendicular to c": 0.118}, "Ca": {"c": 0.118, "perpendicular to c": 0.114}, "Sb": {"c": 0.113, "perpendicular to c": 0.107}}}, "structure": {"cell": {"a": 5.167, "c": 8.324}, "sites": [["Ba", "1a", 0, 0, 0], ["Ca", "2d", "1/3", "2/3", 0.3628], ["Sb", "2d", "1/3", "2/3", 0.7496]], "relaxed_in": "r²SCAN+rVV10", "starting_structure": "a calculated one, made by putting other elements into a structure from the Materials Project or the Crystallography Open Database and relaxing it with the learned potential PET-OMat"}, "ground_state": {"method": "r²SCAN+rVV10", "program": "dft", "energy_above_hull_meV_per_atom": 0, "magnetic_order": "none"}, "notes_on_the_results": {"notes": ["The zone's boundary is listed only where a wave doubles the cell. The softest mode there has 56% of its kinetic energy on Ba and 37% on Sb, and moves the atoms mostly perpendicular to c. Ba moves furthest."]}, "run_times": {"this_property": ["r²SCAN+rVV10 single point, 7 runs (5 atoms, 144 k-points): 12 to 26 s each on 4 vCPUs (AMD EPYC), summing to 2.7 min.", "r²SCAN+rVV10 single point, 30 runs: from 13 s (10 atoms, 72 k-points) to 45 s (30 atoms, 24 k-points) on 16 vCPUs (AMD EPYC), summing to 11 min.", "r²SCAN DFPT permittivity and Born charges with their ground state (5 atoms, 108 k-points, further k-points of its own for the field's response): 22 s on 4 vCPUs (AMD EPYC).", "phonopy, phonon spectrum and thermal properties from given force constants (5 atoms): 2 s on 4 vCPUs (Intel Xeon).", "phonopy, phonon density of states from given force constants (5 atoms): 2 s on 4 vCPUs (Intel Xeon).", "phonopy, phonon dispersion from given force constants (5 atoms): 1 s on 4 vCPUs (Intel Xeon).", "Together these used 3.2 vCPU-hours."]}}